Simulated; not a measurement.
{"formula": "CaNiSc4O8", "space_group": "R3m", "property": "magnetic ordering temperature, exchange couplings and magnons", "method": {"name": "r²SCAN+U (U = 2.4 eV on Ni) fit to collinear orders' energies, with a classical Monte Carlo", "program": "The DFT code and UppASD 6.0.2", "known_error": "On oxides and fluorides with a U it was mostly too low, and came within a quarter of the measured ordering temperature for 7 of 9 in our first test but only 1 of 11 in a second, where it gave 0.1 to 2 times the measured one, and it was far too high for a ferromagnetic iodide."}, "notes": ["The couplings are from the energies of collinear orders, with the relaxed crystal held. 6 runs were made, in cells of up to 28 atoms. The k-meshes have 30 to 36 points.", "They are fitted to E = −Σ J e·e over pairs of unit vectors, so a positive J favours parallel spins. There are 3 couplings, out to 8.9 Å, which take in those of longer bonds. They have as many terms as there are energies, so nothing tests the fit.", "The magnons are from linear spin-wave theory without anisotropy.", "The Curie–Weiss temperature is much rougher than an ordering temperature, and can have the wrong sign where couplings compete.", "A coupling's neighbours are the number of such pairs that an atom of its first site has, on average.", "With the same couplings, quantum spins S would have mean-field and Curie–Weiss temperatures (S + 1)/S times as large as these classical ones.", "With a U the couplings and magnons may still be too strong. Classical spins order too low, which can hide that in the temperature.", "The remaining notes are on the crystal's structure and ground state.", "In our tests on oxides of divalent Mn or Ni, the gap in r²SCAN with a U was mostly too narrow, by up to 1.8 eV.", "r²SCAN+U can choose the wrong magnetic order, or give one to a crystal that really has none."], "structure": {"cell": {"a": 6.331, "c": 15.156}, "sites": [["Ca", "3a", 0, 0, 0], ["Ni", "3a", 0, 0, 0.3758], ["Sc", "3a", 0, 0, 0.7541], ["Sc", "9b", 0.1633, 0.8367, 0.2119], ["O", "3a", 0, 0, 0.1429], ["O", "3a", 0, 0, 0.6202], ["O", "9b", 0.159, 0.841, 0.4647], ["O", "9b", 0.188, 0.812, 0.9546]], "relaxed_in": "r²SCAN+U (U = 2.4 eV on Ni)", "starting_structure": "a calculated one from the Alexandria database"}, "values": {"neel_temperature_K": 11, "mean_field_temperature_K": 15, "curie_weiss_temperature_K": -15, "model_keeps_the_order": true, "magnon_bandwidth_meV": 3.8, "fastest_magnon_speed_km_per_s": 2.9, "slowest_magnon_speed_km_per_s": 1.5, "mean_spins_with_what_they_induce_μB": {"Ni": 2.0}, "chief_couplings": [{"pair": "Ni–Ni", "distance_Å": 6.24, "neighbours": 6, "spins": "opposed", "J_meV": -0.63}, {"pair": "Ni–Ni", "distance_Å": 6.33, "neighbours": 6, "spins": "parallel", "J_meV": 0.0}, {"pair": "Ni–Ni", "distance_Å": 8.89, "neighbours": 6, "spins": "opposed", "J_meV": -0.01}]}, "ground_state": {"method": "r²SCAN+U", "program": "dft", "energy_above_hull_meV_per_atom": 83, "magnetic_order": "antiferromagnetic"}, "notes_on_the_results": {"notes": ["All of one atom's couplings add up to: Ni +3.78 meV. In such a sum each counts as positive where it favours this order. In the model, parallel spins lie 3.8 meV per spin above this order, with the structure held.", "In the model this order is stable against every small turn, so no spiral, canting or other order lies lower."]}, "run_times": {"this_property": ["r²SCAN+U single point, 2 runs (28 atoms, 32 k-points, spin-polarised): 23 to 30 s each on 4 vCPUs (AMD EPYC).", "r²SCAN+U single point, 4 runs (28 atoms, spin-polarised): from 13 s to 19 s (both of those: 30 k-points) on 16 vCPUs (AMD EPYC), summing to 66 s.", "UppASD, classical Heisenberg Monte Carlo temperature scan with the model's ground state and spin waves (2 spins and 18 couplings per cell, supercells of some thousands of spins): 22 s on 16 vCPUs (AMD EPYC).", "Together these used 27 vCPU-minutes."]}}